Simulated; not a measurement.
{"formula": "Sc2HfNi9", "space_group": "P6_3/mmc", "property": "plasma frequency and Fermi velocity", "method": {"name": "r²SCAN", "program": "The DFT code and BoltzTraP2 26.3.1", "known_error": "In our tests on 28 metals, its plasma frequencies missed the measured ones by 13% in the median and were mostly too high, most of all in the magnets Fe and FeSn, at 1.7 and 2.6 times the measured."}, "notes": ["BoltzTraP2 interpolated the bands from 13872 irreducible k-points. The sums over the Fermi surface are at 300 K, without spin–orbit coupling. The plasma frequency is Drude's, unscreened. All electrons are taken to have one mean free path λ, which isn't calculated. Correlations that make electrons heavier are left out.", "These are the figures of the magnetic order that is given, and can change much with that order."], "caution": "The crystal's structure or ground state is in some doubt; see the notes after the results.", "structure": {"cell": {"a": 4.752, "c": 15.704}, "sites": [["Sc", "4f", "1/3", "2/3", 0.0419], ["Hf", "2c", "1/3", "2/3", 0.25], ["Ni", "2a", 0, 0, 0], ["Ni", "2b", 0, 0, 0.25], ["Ni", "2d", "1/3", "2/3", 0.75], ["Ni", "12k", 0.1675, 0.335, 0.625]], "relaxed_in": "r²SCAN", "starting_structure": "a calculated one from the Alexandria database"}, "values": {"plasma_frequency_eV": 2.93, "rms_fermi_velocity_1e5_m_per_s": 2.27, "resistivity_times_mean_free_path_1e-16_ohm_m2": 14.2, "spin_polarisation_of_current_percent": -4}, "ground_state": {"method": "r²SCAN", "program": "dft", "energy_above_hull_meV_per_atom": 32, "magnetic_order": "ferromagnetic", "kind_of_order_is_decided_in_this_method": false}, "notes_on_the_results": {"notes": ["The resistivity times λ is 14.2 × 10⁻¹⁶ Ω m² in the ab plane and 14.3 along c, with a harmonic mean of 14.2.", "The mean plasma frequency is 2.03 eV for the majority spin and 2.11 eV for the minority spin, which add in squares. In these sums the two spins have 0.30 and 0.52 states per eV and atom, with root-mean-square velocities of 2.60 and 2.05 × 10⁵ m/s. With one relaxation time, the current's spin polarisation is 4%, in favour of the minority spin.", "The remaining notes are on the crystal's structure and ground state.", "The magnetic order is undecided, since the lowest states are too close to rank with confidence. DFT often gives a metal weak moments that the real one lacks, so this one's may not be real."]}, "run_times": {"this_property": ["r²SCAN single point with band energies, 134 runs (24 atoms, 484 k-points, spin-polarised): from 85 s (bands at 160 k-points) to 4.8 min (bands at 214 k-points) on 16 vCPUs, summing to 6.5 h.", "BoltzTraP2, band interpolation and Boltzmann transport, 6 runs (24 atoms, 31 bands): from 6 s (28 irreducible k-points) to 66 s (2,439 irreducible k-points) on 4 vCPUs (Intel Xeon), summing to 1.9 min.", "BoltzTraP2, band interpolation and Boltzmann transport, 2 runs (24 atoms, 31 bands): 6.5 min (6,929 irreducible k-points) and 22 min (13,872 irreducible k-points) on 32 vCPUs.", "Together these used 120 vCPU-hours."]}}